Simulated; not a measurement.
{"formula": "Cs2PaS3", "space_group": "C2/m", "property": "magnetic ground state among collinear orders", "method": {"name": "r²SCAN+rVV10", "program": "dft", "known_error": "On compounds of Ce, Yb and the actinides in our tests, it told rightly whether a magnet has a net moment or is an antiferromagnet in 29 of 41, and gave moments to 30 of 43 that have no magnetic order. Its competing phases and elements may have used any of our builds. Put on one zero, their energies agreed within 0.13 meV per atom in nine of ten, but about one magnetic run in fifty ended in another state."}, "notes": ["The moments are spins alone, and a site's is that within a sphere whose radius is about 0.4 of its atom's shortest bond.", "The values with spin–orbit coupling rest on a further run, with no atom moved and the spins started along c. All the others leave it out.", "Few compounds of Pa have been made, so a missing competing phase is likelier than usual.", "A partly filled 5f shell has several states in r²SCAN, and a calculation can end in one that is up to 0.1 eV per atom above the lowest, with another gap and another ranking of the magnetic orders.", "The moments on protactinium are the spins alone, without the orbital moment, which opposes the spin and is usually as large or larger. The real moments on protactinium, and their order, may be quite different, or they may vanish.", "The fillings of the 5f orbitals in these states weren't compared, so some of the difference between them may not be a coupling of the spins.", "r²SCAN puts the filled 5f levels of protactinium too high and the empty ones too low, so the real gap may be much wider than r²SCAN's.", "With spin–orbit coupling a gap in r²SCAN+rVV10 is usually too narrow, so it needn't be nearer the real one than the gap without."], "caution": "Some of these results are doubtful; see the notes after them.", "structure": {"cell": {"a": 7.557, "b": 13.015, "c": 8.425, "beta": 107.54}, "sites": [["Cs", "2a", 0, 0, 0], ["Cs", "2d", 0, 0.5, 0.5], ["Cs", "4g", 0, 0.3518, 0], ["Pa", "4h", 0, 0.1679, 0.5], ["S", "4i", 0.1717, 0, 0.6871], ["S", "8j", 0.2355, 0.1974, 0.305]], "relaxed_in": "r²SCAN+rVV10", "starting_structure": "a guess, made by putting other elements into another crystal's structure, and relaxing or resizing it with learned potentials"}, "values": {"magnetic_order": "antiferromagnetic", "kind_of_order_is_decided_in_this_method": true, "net_moment_μB_per_formula_unit": 0.0, "site_moments_μB": {"Pa": [0.95, -0.95]}, "with_spin_orbit": {"sizes_of_spin_moments_μB": {"Pa": 0.86}}, "without_it_on_the_same_k_points": {"sizes_of_spin_moments_μB": {"Pa": 0.95}}, "list_of_orders": [{"order": "the ground state's order (spins opposed in all of the Pa–Pa pairs at 4.32 Å and all at 8.45 Å)", "energy_meV_per_magnetic_atom": -187}, {"order": "spins opposed in all of the Pa–Pa pairs at 4.32 Å and none at 8.45 Å", "energy_meV_per_magnetic_atom": -187}, {"order": "spins opposed in 2/3 of the Pa–Pa pairs at 4.32 Å and half at 8.45 Å", "energy_meV_per_magnetic_atom": -186}, {"order": "spins opposed in 1/3 of the Pa–Pa pairs at 4.32 Å and half at 8.45 Å", "energy_meV_per_magnetic_atom": -186}, {"order": "parallel spins", "energy_meV_per_magnetic_atom": 0}]}, "ground_state": {"method": "r²SCAN+rVV10", "program": "dft", "energy_above_hull_meV_per_atom": 0}, "notes_on_the_results": {"notes": ["By their coarse meshes of k-points, the list's energies can be several meV off.", "Spins are opposed in all of the Pa–Pa pairs at 4.34 Å and in all at 4.37 Å. The spins form alternating (010) layers, 2.1 to 4.4 Å apart.", "This is the lowest state found from 11 collinear starts. The list's distances and energies, per Pa, are from rougher runs with fewer k-points, on the structure relaxed from parallel spins. With the two compared states relaxed and with the full k-points, this state lies 194 meV per Pa below parallel spins. The list leaves out further states, from −186 up. In the list, the state at 0 is a metal."]}}